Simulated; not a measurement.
{"formula": "Cd4TeSe3", "space_group": "P-43m", "property": "point defect", "of": {"defect": "Se on Cd's site"}, "method": {"name": "r²SCAN+rVV10 supercell at one k-point, searched from several starting structures in PBEsol, corrected for its size, and set against HSE06's band edges, with the energies of the states that are stable or nearly so from a larger supercell of 96 atoms", "program": "VASP 6.6.1, with our DFT code for the band edges and the permittivity, and pydefect 0.10.1 for the correction", "known_error": "This sort of defect wasn't checked systematically, but donors' levels deeper than 0.1 eV were 0.4 eV from measured ones on average, and anion vacancies' 0.6 eV; formation energies were 0.5 eV off for Schottky and Frenkel pairs, nearly all in halides, and a like calculation of neutral oxygen vacancies was 0.8 eV off; those tests had no larger supercell."}, "notes": ["Charges from +4 to −2 were calculated, in a supercell of 48 atoms whose images lie 10.7 Å apart. There, at one mean-value k-point, away from Γ, VASP relaxed 27 defect structures with PBEsol, and then, with r²SCAN+rVV10, the best at each charge that the defect held. A relaxation stops, often at its first step in the second functional, once it is predicted to gain under 4 meV more in the first or 8 meV in the second, and that gain is counted. One that runs out of steps may have up to 50 meV left. The size correction (after Kumagai and Oba) uses a static permittivity of 10.2.", "The remaining notes are on the crystal's structure and ground state.", "Without spin–orbit coupling, a narrow gap in r²SCAN+rVV10 of a compound of Sb, Te, Hg or Tl can be too wide as well as too narrow.", "With spin–orbit coupling a gap in r²SCAN+rVV10 is usually too narrow, so it needn't be nearer the real one than the gap without."], "caution": "Some of these results are doubtful; see the notes after them.", "values": {"host_band_gap_eV": 1.4, "stable_charges": [2, 1, 0, -2], "further_charges_may_be_stable": true, "transition_levels": [{"charges": "+2/+1", "above_valence_band_eV": 0.08, "below_conduction_band_eV": 1.32}, {"charges": "+1/0", "above_valence_band_eV": 0.32, "below_conduction_band_eV": 1.08}, {"charges": "0/-2", "above_valence_band_eV": 1.37, "below_conduction_band_eV": 0.03}], "formation_energy_with_fermi_level_at_valence_band_top_eV": {"+2": 1.68, "+1": 1.76, "0": 2.08, "-1": 3.52, "-2": 4.83}, "formation_energy_with_fermi_level_in_mid_gap_eV": 2.08, "growth_for_these_energies": {"favours_the_defect": "most", "chemical_potentials_from_elements_at_0_K_eV": {"Se": -0.42, "Cd": -1.03}, "in_equilibrium_with": ["the phases into which the crystal would decompose, in its place", "elemental Te", "solid CdSe from the Materials Project"]}, "opposite_growth": {"chemical_potentials_from_elements_at_0_K_eV": {"Se": -1.45, "Cd": 0.0}, "in_equilibrium_with": ["the phases into which the crystal would decompose, in its place", "elemental Cd", "solid CdTe from the Materials Project"], "adds_to_formation_energy_eV": 2.07}, "unpaired_electrons": {"+2": 0, "+1": 1, "0": 0, "-2": 0}, "capture_of_a_carrier": {"charge_before": 1, "captures": "electron", "zero_phonon_line_eV": 1.08, "relaxation_energy_eV": 0.5, "mean_phonon_energy_meV": 17, "huang_rhys_factor": 29.4, "classical_barrier_to_nonradiative_capture_eV": 0.17, "emission_peak_if_radiative_eV": 0.58, "emission_width_at_300_K_eV": 0.39}}, "structure": {"cell": {"a": 6.206}, "sites": [["Cd", "4e", 0.2589, 0.2589, 0.2589], ["Te", "1a", 0, 0, 0], ["Se", "3c", 0, 0.5, 0.5]], "relaxed_in": "r²SCAN+rVV10", "starting_structure": "an ordered model of a disordered alloy, made by putting other elements into a structure from the Materials Project or the Crystallography Open Database and relaxing it with the learned potential PET-OMat"}, "ground_state": {"method": "r²SCAN+rVV10", "program": "our DFT code", "energy_above_hull_meV_per_atom": 11, "magnetic_order": "none"}, "notes_on_the_results": {"notes": ["Aligned by the mean electrostatic potential, HSE06's valence-band top lies 0.25 eV below r²SCAN+rVV10's, and its conduction-band bottom 0.23 eV above r²SCAN+rVV10's, whose gap is 0.92 eV with the supercell's settings. These values leave out spin–orbit coupling, which narrows the ground state's gap by 0.16 eV. Unless it is said below, a deep level stays put while those edges move, so its depth changes by that edge's shift.", "With r²SCAN+rVV10, VASP also relaxed the states that are stable or nearly so in a larger supercell, of 96 atoms whose images lie 15.2 Å apart, and corrected them likewise. That changed their energies by −0.02 eV at +2, 0.00 eV at +1, −0.01 eV at 0, 0.00 eV at −1 and +0.08 eV at −2. The results include those changes, while the structures, the relaxation that follows a capture and any other state's energy are the first cell's. Counting from the valence-band top, the first cell alone gave (+2/+1) at 0.06 eV; (+1/0) at 0.33 eV; (0/−2) at 1.33 eV.", "The level (0/−2) takes more than one electron at once, but there the charge −1 lies 0.07 eV higher, so near that a negative U isn't shown.", "At a charge of +2, it has 3 Se at 2.62 to 2.66 Å and 1 Te at 2.68 Å, where Cd had 3 Se at 2.66 Å and 1 Te at 2.78 Å. At a charge of +1, with one unpaired electron and 71% of the atoms' spin on two Se, it has 3 Se at 2.61 to 3.17 Å and 1 Te at 2.66 Å, where Cd had 3 Se at 2.66 Å and 1 Te at 2.78 Å, and lies 0.6 Å off the site. At a charge of 0, it has 2 Se at 2.62 Å and 1 Te at 2.65 Å, where Cd had 3 Se at 2.66 Å and 1 Te at 2.78 Å, and lies 0.9 Å off the site. At a charge of −2, it has 1 Se at 2.37 Å and 1 Cd at 2.60 Å, where Cd had 3 Se at 2.66 Å and 1 Te at 2.78 Å, and lies 1.8 Å off the site, and one Se atom has moved 1.2 Å away from the defect's site.", "These energies put the crystal 11 meV per atom above its competing phases of other formulas, which is within the functional's error, so it is taken as level with them, which narrows the chemical potentials' range or fixes them.", "At a charge of +1 the defect can capture an electron from the conduction-band bottom, which frees 1.08 eV. The atoms then move, by 4.5 amu^½ Å in mass-weighted distance, and give 0.50 eV to phonons, so the emission peaks at 0.58 eV. Of that relaxation, 0.08 eV is the correction for the cell's size, mostly for the ions' polarisation beyond it. The motion and its forces are only those within the cell. By the forces that set off that motion, the phonons' mean energy is 17 meV, and so the Huang–Rhys factor is 29. That makes the band 0.22 eV wide at half its height in the cold, and 0.39 eV at 300 K. The two states' parabolas cross 0.17 eV up, which is the classical barrier to capture without light. Any error in HSE06's gap passes into these energies. Stiff modes rule the phonons' mean energy, so the Huang–Rhys factor is a lower bound. In our tests in GaN, this method's emission peaks were 0.15 to 0.9 eV too low.", "That near the valence-band top, and at so high a charge, (+2/+1) may not lie in the gap at all, given the error of the correction for the cell's size. That near the conduction-band bottom, and at so high a charge, (0/−2) may not lie in the gap at all, given the error of the correction for the cell's size.", "The level (+2/+1) lies inside r²SCAN's own valence band, and would leave the gap if it moved with that edge to HSE06's. The level (0/−2) lies inside r²SCAN's own conduction band, and would leave the gap if it moved with that edge to HSE06's. The charge +1 is stable by only 0.12 eV, which is within this method's error, so it may not be stable at all. Places off the site weren't searched at a charge of +4, and so small an ion may lie lower at one. Only the nearest neighbours are listed, so longer bonds may be left out.", "Another form of this crystal is 3 meV per atom lower, so this one may be unstable to a distortion that this supercell can't hold."]}, "run_times": {"this_property": ["Our DFT code, r²SCAN single point, 2 runs (8 atoms): 8 s (54 k-points) and 12 s (256 k-points) on 4 vCPUs (AMD EPYC).", "Our DFT code, r²SCAN single point with band energies, 3 runs (8 atoms, 5×5×5 k-mesh): from 9 s (bands at 2 k-points) to 17 s (bands at 36 k-points) on 4 vCPUs (AMD EPYC), summing to 36 s.", "Our DFT code, HSE06 single point with band energies (8 atoms, 54 k-points, bands at 1 k-point): 26 s on 16 vCPUs (AMD EPYC).", "Our DFT code, r²SCAN DFPT Γ-point phonons, permittivity and Born charges with their ground state (8 atoms, 5×5×5 k-mesh, 7×7×7 k-mesh for the density and further k-points of its own for the field's response): 76 s on 16 vCPUs (AMD EPYC).", "pydefect, finite-size charge corrections, 30 runs: 1 to 4 s each on 4 vCPUs, summing to 75 s.", "Its runs, timed or not, include those on the perfect crystal, and any on an element, but not those behind its hull of competing phases."]}}